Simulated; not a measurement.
{"formula": "MnPt3", "space_group": "P6_3/mmc", "property": "magnetocrystalline anisotropy and orbital moments", "method": {"name": "r²SCAN with spin–orbit coupling, by second variation with a local stand-in for r²SCAN's exchange–correlation kernel in the spins' response", "program": "dft", "known_error": "On 20 ferromagnetic metals in our tests, given their measured structures and orders, it had the measured easy direction for 15 and the anisotropy constant within a factor of two for 10, but another order can reverse its sign."}, "notes": ["Orbital moments are means over a site's atoms, within atomic spheres, in second variation, and positive where parallel to the atom's spin.", "With so heavy an element, second variation can be a third off a self-consistent result.", "The finest k-mesh has 10,584 points, with 76 empty bands and a smearing of 0.1 eV.", "The anisotropy is for 0 K, and includes the dipolar energy. We haven't tested the orbital moments against measurements.", "The remaining notes are on the crystal's structure and ground state.", "r²SCAN can give a metal moments that are too large, or that the real one lacks, and can choose the wrong order."], "caution": "Some of these results are doubtful; see the notes after them.", "structure": {"cell": {"a": 5.529, "c": 4.552}, "sites": [["Mn", "2c", "1/3", "2/3", 0.25], ["Pt", "6h", 0.8336, 0.6672, 0.25]], "relaxed_in": "r²SCAN", "starting_structure": "a calculated one from the Alexandria database"}, "values": {"anisotropy_constant_MJ_per_m3": -0.41, "anisotropy_energy_meV_per_magnetic_atom": -0.16, "easy_plane_at_right_angles_to": "c", "direction_is_clear_of_the_k_point_error": false, "spin_magnetisation_T": 0.91, "orbital_moments_μB": {"spins along c": {"Mn": 0.019, "Pt": 0.019}, "spins along a": {"Mn": 0.016, "Pt": 0.014}}}, "measured": ["Measured on MnPt3 (AuCu3 type, Pm-3m): saturation magnetisation 0.5 T (293 K).", "Measured on Pt3Mn (Pm-3m): saturation magnetisation 0.8 T (annealed, atomically ordered)."], "ground_state": {"method": "r²SCAN", "program": "dft", "energy_above_hull_meV_per_atom": 72, "magnetic_order": "ferromagnetic"}, "notes_on_the_results": {"notes": ["Spin–orbit coupling is added to the collinear state by second variation. In r²SCAN the spin moments within atomic spheres are Mn 4.08, Pt 0.22 μB.", "The spins come out lying in the plane at right angles to c. Along c they cost 0.156 meV per magnetic atom more, so K = −0.41 MJ/m³, to within about 0.40 from the k-points and their smearing. K is too near its error, so which direction is easier isn't settled.", "In meV per magnetic atom, the energy along a less that along c is made of −0.165 from spin–orbit coupling in second variation and +0.009 from the dipolar fields of every atom's moment (without a sample's shape). Half the change in each element's spin–orbit energy is Mn +0.063, Pt −0.602. That splits what two elements cause together equally between them, and would add up to the first part if second order were exact. Here the shares add up to −0.538, which is far from it, so they are at best a rough guide to which element causes the anisotropy.", "The anisotropy field 2|K|/M would be 1.14 T, but no field, magnetic hardness or energy product is given as a value, since K's sign isn't settled.", "The remaining notes are on the crystal's structure and ground state.", "The crystal lies 72 meV per atom above another structure of this formula, a measured one (COD 1523341) in space group Pm-3m."]}, "run_times": {"this_property": ["r²SCAN single point with force-theorem magnetic anisotropy (8 atoms, 392 k-points, spin-polarised): 62 s on 4 vCPUs (AMD EPYC).", "r²SCAN single point with force-theorem magnetic anisotropy, 2 runs (8 atoms, 392 k-points, spin-polarised): 55 s (3,136-point k-mesh for the non-self-consistent bands) and 2.4 min (10,584-point k-mesh for the non-self-consistent bands) on 16 vCPUs (AMD EPYC).", "pymatgen, Ewald sums of magnetic dipoles: 2 s on 4 vCPUs (AMD EPYC).", "Together these used 58 vCPU-minutes."]}}